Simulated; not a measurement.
{"formula": "PdPtCu4", "space_group": "F-43m", "property": "plasma frequency and Fermi velocity", "method": {"name": "r²SCAN", "program": "The DFT code and BoltzTraP2 26.3.1", "known_error": "In our tests on 28 metals, its plasma frequencies missed the measured ones by 13% in the median and were mostly too high, most of all in the magnets Fe and FeSn, at 1.7 and 2.6 times the measured."}, "notes": ["BoltzTraP2 interpolated the bands from 104 irreducible k-points. The sums over the Fermi surface are at 300 K, without spin–orbit coupling. The plasma frequency is Drude's, unscreened. All electrons are taken to have one mean free path λ, which isn't calculated. Correlations that make electrons heavier are left out."], "values": {"plasma_frequency_eV": 6.26, "rms_fermi_velocity_1e5_m_per_s": 7.84, "resistivity_times_mean_free_path_1e-16_ohm_m2": 10.1}, "structure": {"cell": {"a": 6.714}, "sites": [["Pd", "4a", 0, 0, 0], ["Pt", "4c", 0.25, 0.25, 0.25], ["Cu", "16e", 0.6249, 0.6249, 0.6249]], "relaxed_in": "r²SCAN", "starting_structure": "a calculated one from the Alexandria database"}, "ground_state": {"method": "r²SCAN", "program": "dft", "energy_above_hull_meV_per_atom": 74, "magnetic_order": "none"}, "notes_on_the_results": {"notes": ["On their own k-mesh, these sums have 0.31 states per eV and atom at the Fermi level.", "The remaining notes are on the crystal's structure and ground state.", "Another structure of this formula, one from Alexandria in space group Cmcm, lies 61 meV per atom below the crystal."]}, "run_times": {"this_property": ["r²SCAN single point with band energies, 3 runs (6 atoms, 9×9×9 k-mesh): from 13 s (bands at 45 k-points) to 38 s (bands at 320 k-points) on 4 vCPUs (Intel Xeon), summing to 65 s.", "BoltzTraP2, band interpolation and Boltzmann transport, 2 runs (6 atoms, 3 bands): 5 s (45 irreducible k-points) and 6 s (104 irreducible k-points) on 4 vCPUs (AMD EPYC).", "Together these used 5.1 vCPU-minutes."]}}